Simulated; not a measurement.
{"formula": "Ti2Fe2Ir2GaAl", "space_group": "P-4m2", "property": "elastic stiffness", "method": {"name": "r²SCAN, from the stresses under strains of about 1% with the atoms relaxed, at 0 K", "program": "dft", "known_error": "In our tests of r²SCAN on semiconductors and insulators without moments, the bulk modulus was typically 6% from the measured one (167 crystals), and the shear modulus 4%, mostly too high (57). The strained cells have tetrahedra with Blöchl's correction."}, "notes": ["The constants are the independent ones, in Voigt's notation, with x along a and y in the plane of a and b.", "The first three moduli are a polycrystal's, as Hill's means of Reuss's and Voigt's bounds, and they give the sound speeds and the Debye temperature. The hydrostatic bulk modulus is a single crystal's, in the limit of zero pressure. The minimum conductivity is Cahill's estimate of what vibrations alone would carry in the same solid fully disordered, at high temperature, and isn't the crystal's.", "An elastically stable crystal can still have unstable vibrations.", "The values leave out spin–orbit coupling.", "The remaining notes are on the crystal's structure and ground state.", "r²SCAN puts the magnetic metals Cr, Fe and Co too low in energy beside many of their compounds, so one that has been made can seem unstable, most of all where that element is among its competing phases.", "In an intermetallic compound, boride, carbide or silicide of a transition metal, the gap in r²SCAN can be too wide as well as too narrow."], "structure": {"cell": {"a": 4.207, "c": 5.952}, "sites": [["Ti", "1a", 0, 0, 0], ["Ti", "1c", 0.5, 0.5, 0.5], ["Fe", "2g", 0, 0.5, 0.2507], ["Ir", "2g", 0, 0.5, 0.7473], ["Ga", "1b", 0.5, 0.5, 0], ["Al", "1d", 0, 0, 0.5]], "relaxed_in": "r²SCAN", "starting_structure": "a calculated one from the Open Quantum Materials Database"}, "values": {"bulk_modulus_GPa": 232, "shear_modulus_GPa": 136, "young_modulus_GPa": 342, "poisson_ratio": 0.25, "elastically_stable": true, "elastic_constants_GPa": {"C11": 418, "C12": 128, "C13": 150, "C33": 397, "C44": 145, "C66": 124}, "density_g_per_cm3": 10.9, "hydrostatic_bulk_modulus_GPa": 232, "bulk_modulus_bounds_GPa": [232, 232], "shear_modulus_bounds_GPa": [136, 137], "universal_anisotropy_index": 0.03, "bulk_over_shear_modulus": 1.7, "young_moduli_along_x_y_z_GPa": [348, 348, 315], "linear_compressibilities_along_x_y_z_per_TPa": [1.44, 1.44, 1.44], "longitudinal_sound_speed_km_per_s": 6.17, "transverse_sound_speed_km_per_s": 3.54, "mean_sound_speed_km_per_s": 3.94, "debye_temperature_K": 496, "minimum_lattice_thermal_conductivity_W_per_m_K": 1.3}, "ground_state": {"method": "r²SCAN", "program": "dft", "energy_above_hull_meV_per_atom": 23, "magnetic_order": "none"}, "run_times": {"this_property": ["r²SCAN relaxation in a fixed cell for the elastic constants, 4 runs (8 atoms, 3,072 k-points): from 26 s (3 steps) to 76 s (4 steps) on 16 vCPUs (AMD EPYC), summing to 3.3 min."]}}